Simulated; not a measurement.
{"formula": "Ti4AlBi2", "space_group": "I4/mcm", "property": "magnetic moments under pressure", "method": {"name": "r²SCAN, from cells of slightly less and more volume with the shape and atoms relaxed, at 0 K", "program": "dft", "known_error": "In our tests of r²SCAN on three strongly magnetic metals, the net moment's fall with pressure was within 12% of the measured one in two of them, but three times too small in YFe₂, and in 29 crystals whose d ln m/d ln V was 1 or more, another meta-GGA found no magnetic order in half, and typically differed by a factor of two in the rest."}, "notes": ["The values leave out spin–orbit coupling.", "The remaining notes are on the crystal's structure and ground state.", "r²SCAN can give a metal moments that are too large, or that the real one lacks, and can choose the wrong order."], "values": {"log_moment_slope_with_log_volume": 0.81, "hydrostatic_bulk_modulus_GPa": 82.8}, "structure": {"cell": {"a": 10.641, "c": 5.044}, "sites": [["Ti", "16k", 0.0867, 0.2072, 0], ["Al", "4a", 0, 0, 0.25], ["Bi", "8h", 0.141, 0.641, 0]], "relaxed_in": "r²SCAN", "starting_structure": "a calculated one, made by putting other elements into a structure from the Materials Project or the Crystallography Open Database and relaxing it with the learned potential PET-OMat"}, "ground_state": {"method": "r²SCAN", "program": "dft", "energy_above_hull_meV_per_atom": 0, "magnetic_order": "ferromagnetic"}, "notes_on_the_results": {"notes": ["With 2% less and more volume (steps of 0.02 in ln V), and the shape and atoms relaxed, in the same magnetic order, the pressure changes by +1.73 and −1.58 GPa, which is a bulk modulus of 82.8 GPa. Each 1% of volume changes a by 0.37% and c by 0.26%.", "The integral of the spin density's size, which is 0.61 μB per atom, changes by −1.67% when squeezed and by +1.55% when stretched, so d ln m/d ln V is 0.81. The net moment changes by −0.053 and +0.048 μB per formula unit."]}, "run_times": {"this_property": ["r²SCAN relaxation in a fixed cell, 5 runs (14 atoms, 320 k-points, spin-polarised): from 23 s (2 steps) to 35 s (4 steps) on 16 vCPUs, summing to 2.4 min."]}}